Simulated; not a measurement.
{"formula": "SiC", "space_group": "F-43m", "property": "a dopant's or impurity's charge states, levels and formation energy", "of": {"defect": "Li on C's site"}, "series": ["Guests on C's site in SiC (F-43m)", "Li on C's site in different crystals"], "results": {"r²SCAN": {"method": {"name": "r²SCAN supercell at one k-point, searched from several starting structures in PBEsol, corrected for its size, and set against HSE06's band edges, with the energies of the states that are stable or nearly so from a larger supercell of 144 atoms", "program": "VASP 6.6.1 for the supercells and the alignment of the band edges, and our DFT code for the host's permittivities, gap in HSE06 and competing phases, with our own scripts for the search, the relaxations and the size correction", "known_error": "As it's run here, against 16 measured levels of s and p elements on a site (12 in Si or Ge), this method was 0.09 eV off on average, or 7% of the gap (34% at worst), where guessing mid-gap is 31% off. That passed our mark. It gave no value for 2 more. The tests of the method as it's run here weren't blind: the calculation, and our rules for which values count, were refined after results on those cases had been seen, though nothing was fitted to them. Formation energies were checked only for 8 interstitial 3d metals in Si, and were 0.43 eV (16%) from measured ones on average, and mostly too low.", "formation_energies": "They are VASP's, all lowered by 0.13 eV, which is our DFT code's difference from it on single points at a charge of +3, each with its own elements. That is because VASP's PAW files here are lighter."}, "values": {"host_band_gap_in_HSE06_eV": 2.23, "stable_charges": [3, 2, 1, 0], "further_charges_may_be_stable": true, "transition_levels": [{"charges": "+3/+2", "above_valence_band_eV": 1.38, "below_conduction_band_eV": 0.85}, {"charges": "+2/+1", "above_valence_band_eV": 1.63, "below_conduction_band_eV": 0.59}, {"charges": "+1/0", "above_valence_band_eV": null, "below_conduction_band_eV": null}], "formation_energy_with_fermi_level_at_valence_band_top_eV": {"+3": 1.13, "+2": 2.5, "+1": 4.14, "0": null, "-1": 8.74}, "formation_energy_with_fermi_level_in_mid_gap_eV": null, "growth_for_these_energies": {"favours_the_defect": "most", "chemical_potentials_from_elements_at_0_K_eV": {"Li": -0.42, "C": -0.59}, "in_equilibrium_with": ["solid LiSi from the Materials Project"]}, "unpaired_electrons": {"+3": 0, "+2": 1, "+1": null}, "capture_of_a_carrier": {"charge_before": 2, "captures": "hole", "zero_phonon_line_eV": 1.38, "relaxation_energy_eV": 0.42, "mean_phonon_energy_meV": 73, "huang_rhys_factor": 5.7, "classical_barrier_to_nonradiative_capture_eV": 0.54, "emission_peak_if_radiative_eV": 0.95, "emission_width_at_300_K_eV": 0.44}}, "bader_charges": {"method": "Bader's partition of r²SCAN's density in our DFT code, on VASP's structures and spins, in units of e. They are usually much smaller than formal charges.", "by_the_cell's_charge": {"+3": {"guest": 0.81, "atom_that_it_replaces": -2.89, "nearest_neighbours": [{"element": "Si", "count": 6, "mean_charge": 2.64, "in_the_perfect_crystal": 2.89}, {"element": "C", "count": 3, "mean_charge": -2.87, "in_the_perfect_crystal": -2.89}]}, "+2": {"guest": 0.81, "atom_that_it_replaces": -2.89, "nearest_neighbours": [{"element": "Si", "count": 6, "mean_charge": 2.56, "in_the_perfect_crystal": 2.89}, {"element": "C", "count": 3, "mean_charge": -2.87, "in_the_perfect_crystal": -2.89}]}, "+1": {"guest": 0.81, "atom_that_it_replaces": -2.89, "nearest_neighbours": [{"element": "Si", "count": 6, "mean_charge": 2.47, "in_the_perfect_crystal": 2.89}, {"element": "C", "count": 3, "mean_charge": -2.87, "in_the_perfect_crystal": -2.89}]}}}, "second_code": {"method": "Our DFT code repeated the stable states in r²SCAN as single points on VASP's structures and spins, with its own PAW files and its own energies of the elements. It then searched each for a lower electronic state, with the spin free and the atoms held. The structures, the band edges, any change in a larger supercell and any hydrogen-like estimate are taken from the first calculation, so those aren't checked.", "levels_above_valence_band": {"(+3/+2)": {"VASP_eV": 1.38, "dft_eV": 1.4, "difference_as_percent_of_the_gap": 1.3}, "(+2/+1)": {"VASP_eV": 1.63, "dft_eV": 1.65, "difference_as_percent_of_the_gap": 0.8}}, "search_by_charge": {"+3": "It found no state more than 0.05 eV lower.", "+2": "It found no state more than 0.05 eV lower.", "+1": "It found no state more than 0.05 eV lower."}}, "g0w0": {"method": "Our DFT code ran G₀W₀ from r²SCAN, without spin–orbit coupling, on the host's own cell, with a k-mesh of 6×6×6, and on the defect's closed shells, with the supercell's 72 sites and one k-point. A closed shell's quasiparticle gives the level with the atoms held, and our own code corrects that for the cell's size, taking its charge as a point. VASP's energy of the relaxation that follows is added where an electron leaves, and subtracted where one arrives. A level that takes several electrons at once is the mean of its steps. These levels weren't converged in the cell's size or checked against measurements, and a d or f level can depend strongly on the functional from which G₀W₀ starts.", "host's_gap_eV": 2.59, "levels": {"(+3/+2)": {"r²SCAN's_level_as_percent_of_HSE06's_gap": 62, "G₀W₀'s_level_above_its_valence_band_eV": 1.39, "as_percent_of_its_gap": 54, "steps": [{"from_charge": 3, "to_charge": 2, "G₀W₀'s_level_with_the_atoms_held_eV": 1.51, "r²SCAN's_relaxation_energy_eV": 0.27, "change_in_a_larger_supercell_eV": 0.14}]}}}}, "HSE06": {"method": {"name": "HSE06 supercell at one k-point, with the atoms relaxed from where r²SCAN left them after a search in PBEsol, and corrected for its size, with r²SCAN's changes of energy in a larger supercell of 144 atoms", "program": "Our DFT code, after the semilocal runs in VASP 6.6.1, with our own scripts for the search, the relaxations and the size correction", "known_error": "As it's run here, against 18 measured levels of s and p elements on a site (13 in Si or Ge), this method was 0.08 eV off on average, or 9% of the gap (36% at worst), and mostly too high, where guessing mid-gap is 32% off. That passed our mark. The tests of the method as it's run here weren't blind: the calculation, and our rules for which values count, were refined after results on those cases had been seen, though nothing was fitted to them."}, "values": {"host_band_gap_eV": 2.23, "stable_charges": [3, 2, 1, 0], "further_charges_may_be_stable": true, "transition_levels": [{"charges": "+3/+2", "above_valence_band_eV": 1.35, "below_conduction_band_eV": 0.88}, {"charges": "+2/+1", "above_valence_band_eV": 1.52, "below_conduction_band_eV": 0.71}, {"charges": "+1/0", "above_valence_band_eV": 2.18, "below_conduction_band_eV": 0.05}], "capture_of_a_carrier": {"charge_before": 2, "captures": "hole", "zero_phonon_line_eV": 1.35, "relaxation_energy_eV": 0.38, "mean_phonon_energy_meV": 72, "huang_rhys_factor": 5.3, "classical_barrier_to_nonradiative_capture_eV": 0.61, "emission_peak_if_radiative_eV": 0.97, "emission_width_at_300_K_eV": 0.42}}}, "DD-RSH-CAM": {"method": {"name": "DD-RSH-CAM supercell at one k-point, with the atoms relaxed from where r²SCAN left them after a search in PBEsol, and corrected for its size, with r²SCAN's changes of energy in a larger supercell of 144 atoms", "program": "Our DFT code, after the semilocal runs in VASP 6.6.1, with our own scripts for the search, the relaxations and the size correction", "known_error": "As it's run here, against 16 measured levels of s and p elements on a site (13 in Si or Ge), this method was 0.10 eV off on average, or 10% of the gap (42% at worst), and mostly too high, where guessing mid-gap is 31% off. That passed our mark. It gave no value for 2 more. The tests of the method as it's run here weren't blind: the calculation, and our rules for which values count, were refined after results on those cases had been seen, though nothing was fitted to them."}, "values": {"host_band_gap_eV": 2.44, "stable_charges": [3, 2, 1, 0, -1], "further_charges_may_be_stable": true, "transition_levels": [{"charges": "+3/+2", "above_valence_band_eV": 1.49, "below_conduction_band_eV": 0.95}, {"charges": "+2/+1", "above_valence_band_eV": 1.66, "below_conduction_band_eV": 0.78}, {"charges": "+1/0", "above_valence_band_eV": 2.33, "below_conduction_band_eV": 0.12}, {"charges": "0/-1", "above_valence_band_eV": 2.42, "below_conduction_band_eV": 0.02}], "capture_of_a_carrier": {"charge_before": 2, "captures": "hole", "zero_phonon_line_eV": 1.49, "relaxation_energy_eV": 0.36, "mean_phonon_energy_meV": 73, "huang_rhys_factor": 5.0, "classical_barrier_to_nonradiative_capture_eV": 0.88, "emission_peak_if_radiative_eV": 1.13, "emission_width_at_300_K_eV": 0.41}}}}, "agreement": "The functionals r²SCAN, HSE06 and DD-RSH-CAM agree that this defect can turn positive (a donor level), but not on whether it can also turn negative (an acceptor level): in r²SCAN and HSE06 it is stable at a charge of +3, +2, +1 and 0; in DD-RSH-CAM at +3, +2, +1, 0 and −1. A level counts here however deep it is, and needn't dope the crystal. Further charges may be stable in each. Of the levels that can be compared, (+2/+1) differs most: r²SCAN, HSE06 and DD-RSH-CAM put it 73%, 68% and 68% of the way up their gaps, and differ by 5% of the gap. Levels that aren't settled in r²SCAN are left out of this comparison, and may differ more. These results aren't independent: the hybrids start from r²SCAN's structures and spins, or from each other's, and try no other charge, and r²SCAN takes HSE06's band edges. At a charge of +1 their spins differ, with a net moment of 2 μB in r²SCAN, 0 μB in HSE06 and 0 μB in DD-RSH-CAM.", "explaining_quantities": {"about": "These are for the first supercell, and the charges that came out stable, except those whose energy is only an estimate. Each functional relaxes from the last one's structure, and stops once it's predicted to gain under 8 meV more (16 in r²SCAN, after its first step), so distances may be a few hundredths of an Å off its own minimum, or still the last one's. One k-point can split bonds that should be equal, by as much as 6% for a soft centre in a narrow gap, and so a splitting of that size doesn't show a real distortion. A guest's move off its site may be false too. Orbitals are Kohn–Sham ones at the supercell's one k-point, which misses the band edges, and count from that functional's own valence-band top with no correction for the cell's charge, so they aren't transition levels. The nearest atoms needn't all be bonded.", "host_band_edges_on_r²SCAN's_structure_with_the_mean_potentials_aligned": {"r²SCAN": {"valence_band_top_eV": 0.0, "conduction_band_bottom_eV": 1.72}, "HSE06": {"valence_band_top_eV": -0.49, "conduction_band_bottom_eV": 1.74}}, "host_static_permittivity_in_r²SCAN_principal_values": [9.9, 9.9, 9.9], "r²SCAN": {"moments_and_shares": "within VASP's atomic spheres", "nearest_atoms_of_the_replaced_atom_Å": {"Si": [1.89, 1.89, 1.89, 1.89]}, "by_charge": {"+3": {"no_atom_moved_in_this_functional": true, "nearest_atoms_Å": {"C": [1.93, 1.93, 1.94], "Si": [2.3, 2.3, 2.31, 2.34, 2.35, 2.35]}, "guest_off_its_site_Å": 1.73, "largest_move_of_a_host_atom_Å": 0.26, "the_cell's_moment_μB": 0, "highest_filled_orbital": {"eV": -0.39, "percent_on_the_guest": 0}, "lowest_empty_orbital": {"eV": 1.8, "percent_on_the_guest": 2}}, "+2": {"nearest_atoms_Å": {"C": [1.95, 1.95, 1.95], "Si": [2.26, 2.28, 2.29, 2.35, 2.36, 2.37]}, "guest_off_its_site_Å": 1.69, "largest_move_of_a_host_atom_Å": 0.24, "the_cell's_moment_μB": 1, "moment_on_the_guest_μB": 0.01, "highest_filled_orbital": {"eV": 1.33, "percent_on_the_guest": 2}, "lowest_empty_orbital": {"eV": 1.97, "percent_on_the_guest": 2}}, "+1": {"is_settled": false, "no_atom_moved_in_this_functional": true, "nearest_atoms_Å": {"C": [1.95, 1.95, 1.97], "Si": [2.23, 2.25, 2.27, 2.35, 2.36, 2.38]}, "guest_off_its_site_Å": 1.66, "largest_move_of_a_host_atom_Å": 0.21, "the_cell's_moment_μB": 2, "moment_on_the_guest_μB": 0.03, "highest_filled_orbital": {"eV": 1.44, "percent_on_the_guest": 3}, "lowest_empty_orbital": {"eV": 2.15, "percent_on_the_guest": 2}}}}, "HSE06": {"moments_and_shares": "Hirshfeld's and Voronoi's, in our DFT code", "nearest_atoms_of_the_replaced_atom_Å": {"Si": [1.89, 1.89, 1.89, 1.89]}, "by_charge": {"+3": {"nearest_atoms_Å": {"C": [1.93, 1.93, 1.93], "Si": [2.31, 2.31, 2.31, 2.34, 2.34, 2.35]}, "guest_off_its_site_Å": 1.74, "largest_move_of_a_host_atom_Å": 0.26, "the_cell's_moment_μB": 0, "highest_filled_orbital": {"eV": -0.36, "percent_on_the_guest": 3}, "lowest_empty_orbital": {"eV": 2.44, "percent_on_the_guest": 4}}, "+2": {"nearest_atoms_Å": {"C": [1.94, 1.95, 1.95], "Si": [2.26, 2.28, 2.29, 2.35, 2.36, 2.37]}, "guest_off_its_site_Å": 1.69, "largest_move_of_a_host_atom_Å": 0.24, "the_cell's_moment_μB": 1, "moment_on_the_guest_μB": 0.03, "highest_filled_orbital": {"eV": 1.63, "percent_on_the_guest": 5}, "lowest_empty_orbital": {"eV": 2.61, "percent_on_the_guest": 4}}, "+1": {"nearest_atoms_Å": {"C": [1.9, 1.94, 1.94], "Si": [2.22, 2.23, 2.31, 2.32, 2.32, 2.35]}, "guest_off_its_site_Å": 1.75, "largest_move_of_a_host_atom_Å": 0.28, "the_cell's_moment_μB": 0, "highest_filled_orbital": {"eV": 1.39, "percent_on_the_guest": 6}, "lowest_empty_orbital": {"eV": 2.73, "percent_on_the_guest": 4}}, "0": {"nearest_atoms_Å": {"C": [1.93, 1.96, 1.98], "Si": [2.21, 2.21, 2.3, 2.35, 2.36, 2.36]}, "guest_off_its_site_Å": 1.65, "largest_move_of_a_host_atom_Å": 0.3, "the_cell's_moment_μB": 1, "moment_on_the_guest_μB": 0.03, "highest_filled_orbital": {"eV": 1.68, "percent_on_the_guest": 5}, "lowest_empty_orbital": {"eV": 2.83, "percent_on_the_guest": 4}}}}, "DD-RSH-CAM": {"moments_and_shares": "Hirshfeld's and Voronoi's, in our DFT code", "nearest_atoms_of_the_replaced_atom_Å": {"Si": [1.89, 1.89, 1.89, 1.89]}, "by_charge": {"+3": {"nearest_atoms_Å": {"C": [1.93, 1.93, 1.93], "Si": [2.31, 2.31, 2.32, 2.34, 2.34, 2.34]}, "guest_off_its_site_Å": 1.74, "largest_move_of_a_host_atom_Å": 0.27, "the_cell's_moment_μB": 0, "highest_filled_orbital": {"eV": -0.36, "percent_on_the_guest": 3}, "lowest_empty_orbital": {"eV": 2.7, "percent_on_the_guest": 4}}, "+2": {"nearest_atoms_Å": {"C": [1.94, 1.94, 1.95], "Si": [2.27, 2.28, 2.29, 2.34, 2.36, 2.36]}, "guest_off_its_site_Å": 1.7, "largest_move_of_a_host_atom_Å": 0.24, "the_cell's_moment_μB": 1, "moment_on_the_guest_μB": 0.03, "highest_filled_orbital": {"eV": 1.66, "percent_on_the_guest": 5}, "lowest_empty_orbital": {"eV": 2.86, "percent_on_the_guest": 4}}, "+1": {"nearest_atoms_Å": {"C": [1.9, 1.94, 1.94], "Si": [2.22, 2.23, 2.31, 2.32, 2.32, 2.35]}, "guest_off_its_site_Å": 1.75, "largest_move_of_a_host_atom_Å": 0.28, "the_cell's_moment_μB": 0, "highest_filled_orbital": {"eV": 1.41, "percent_on_the_guest": 6}, "lowest_empty_orbital": {"eV": 2.98, "percent_on_the_guest": 4}}, "0": {"nearest_atoms_Å": {"C": [1.93, 1.96, 1.98], "Si": [2.21, 2.22, 2.3, 2.35, 2.36, 2.36]}, "guest_off_its_site_Å": 1.65, "largest_move_of_a_host_atom_Å": 0.3, "the_cell's_moment_μB": 1, "moment_on_the_guest_μB": 0.03, "highest_filled_orbital": {"eV": 1.7, "percent_on_the_guest": 5}, "lowest_empty_orbital": {"eV": 3.08, "percent_on_the_guest": 4}}, "-1": {"nearest_atoms_Å": {"C": [2.01, 2.01, 2.03], "Si": [2.19, 2.19, 2.2, 2.43, 2.44, 2.45]}, "guest_off_its_site_Å": 1.48, "largest_move_of_a_host_atom_Å": 0.57, "the_cell's_moment_μB": 0, "highest_filled_orbital": {"eV": 1.52, "percent_on_the_guest": 4}, "lowest_empty_orbital": {"eV": 3.22, "percent_on_the_guest": 2}}}}}, "structure": {"host": {"relaxed_in": "r²SCAN", "relaxed_by": "our DFT code", "cell": {"a": 4.357}, "sites": [["Si", "4a", 0, 0, 0], ["C", "4c", 0.25, 0.25, 0.25]], "starting_structure": "a measured one from the Crystallography Open Database"}, "defect_in_r²SCAN": {"supercell_vectors_Å": [[0.0, -4.357, 8.713], [8.713, 0.0, 4.357], [-4.357, 8.713, 0.0]], "the_16_nearest_atoms_from_the_guest_by_charge_Å": {"+3": [["C", -0.99, 1.18, 1.17], ["C", 1.18, -1.0, 1.17], ["C", 1.18, 1.17, -1.0], ["Si", 0.21, -2.29, 0.2], ["Si", -2.29, 0.21, 0.2], ["Si", 0.21, 0.21, -2.29], ["Si", 0.1, 0.09, 2.34], ["Si", 0.1, 2.34, 0.08], ["Si", 2.35, 0.09, 0.08], ["C", -3.2, -1.02, 1.19], ["C", -3.19, 1.2, -1.02], ["C", -1.02, -3.2, 1.19], ["C", 1.2, -3.19, -1.03], ["C", -1.02, 1.2, -3.2], ["C", 1.2, -1.02, -3.2], ["C", -1.01, -1.0, 3.36]], "+2": [["C", -0.99, 1.18, 1.19], ["C", 1.2, 1.19, -0.97], ["C", 1.19, -0.98, 1.2], ["Si", 0.24, 0.16, -2.24], ["Si", 0.22, -2.26, 0.2], ["Si", -2.28, 0.13, 0.18], ["Si", 0.11, 2.34, 0.12], ["Si", 2.36, 0.11, 0.11], ["Si", 0.1, 0.11, 2.36], ["C", -0.99, 1.19, -3.16], ["C", -1.0, -3.17, 1.21], ["C", 1.23, -3.2, -0.99], ["C", -3.2, 1.22, -0.98], ["C", 1.26, -1.01, -3.2], ["C", -3.22, -1.0, 1.27], ["Si", -2.12, -2.08, -2.05]], "+1, not settled": [["C", 1.18, 1.21, -0.97], ["C", -0.99, 1.2, 1.18], ["C", 1.21, -0.95, 1.23], ["Si", 0.18, -2.21, 0.22], ["Si", 0.14, 0.17, -2.24], ["Si", -2.26, 0.14, 0.13], ["Si", 2.34, 0.14, 0.13], ["Si", 0.11, 0.14, 2.36], ["Si", 0.11, 2.37, 0.12], ["Si", -2.05, -1.92, -1.99], ["C", 1.24, -3.17, -0.97], ["C", 1.25, -0.97, -3.19], ["C", -1.0, -3.17, 1.27], ["C", -1.0, 1.28, -3.19], ["C", -3.21, 1.27, -0.98], ["C", -3.22, -0.96, 1.27]]}}}, "notes": {"on all the methods": ["Charges from +3 to −3 were calculated, in a supercell of 72 atoms whose images lie 9.7 Å apart. There, at one mean-value k-point, away from Γ, VASP relaxed 60 defect structures with PBEsol, and then, with r²SCAN, the best at each charge that the defect held. A relaxation stops, often at its first step in the second functional, once it is predicted to gain under 4 meV more in the first or 8 meV in the second (16 after its first step), and that gain is counted. One that runs out of steps may have up to 50 meV left. The size correction (after Kumagai and Oba) uses a static permittivity of 9.9. Of the structures in PBEsol, 36 began from random distortions, at charges of +3, +2, +1, 0 and −1. Where PBEsol left other forms near the best there, the lowest few were relaxed in r²SCAN too. Last, three in PBEsol began from the best structure of a nearby charge. That stage found no clearly lower state that is counted.", "No charge more positive than +3 was calculated, though it may reach one, so a level may be missing, and the formation energy too high.", "Only the nearest neighbours are listed, so longer bonds may be left out.", "Every value leaves out spin–orbit coupling, which in r²SCAN hardly changes the host's gap.", "The host was relaxed with its symmetry kept. On a coarser k-mesh that both codes took, VASP's gap with the supercell's PAW files differs from our DFT code's in HSE06 by +0.004 eV (+0.2%), and in DD-RSH-CAM by +0.025 eV (+1.0%).", "DD-RSH-CAM's share of exact exchange comes from the electronic permittivity in r²SCAN, and wasn't made self-consistent. Fitted to the screening in the random-phase approximation on r²SCAN's bands, its inverse range is 1.45 Å⁻¹.", "The search can still miss a lower structure. In 91 settled defects of a random sample, twelve further random starting structures at each charge that they held lowered the least energy at some Fermi level by over 0.1 eV in 11, in r²SCAN's first supercell. The median of those falls was 0.4 eV (17% of the gap), and the largest 1.9 eV. Counting unstable charges too, 27 of 424 states fell by over 0.1 eV. This record's values include no such further random structures.", "To scale any error here, 0.1 eV is 4.5% of this crystal's gap in HSE06. The tests and other runs of ours that the methods' notes cite mostly used earlier builds of the programs."], "on r²SCAN": ["Aligned by the mean electrostatic potential, HSE06's valence-band top lies 0.49 eV below r²SCAN's, and its conduction-band bottom 0.01 eV above r²SCAN's, whose gap is 1.72 eV with the supercell's settings. Unless it is said below, a deep level stays put while those edges move, so its depth changes by that edge's shift.", "With r²SCAN, VASP also relaxed the states that are stable or nearly so in a larger supercell, of 144 atoms whose images lie 12.7 Å apart, and corrected them likewise. That changed their energies by −0.14 eV at +3, +0.01 eV at +2, +0.01 eV at +1, +0.10 eV at 0 and +0.03 eV at −1. The results include those changes, while the structures and the relaxation that follows a capture are the first cell's. Any other charge takes the change of the nearest one that was repeated. Counting from the valence-band top, the first cell alone gave (+3/+2) at 1.23 eV; (+2/+1) at 1.63 eV; (+1/0) at 2.15 eV. A still larger cell might move (+3/+2) and the formation energy by up to as much again, either way.", "The level (+1/0) isn't given: a further electron may well be held like the one before it, but this method can't show how deeply. It isn't known whether the defect can turn negative.", "At a charge of +1, with two unpaired electrons and 54% of the atoms' spin on three Si, it has 3 C at 1.96 Å and 6 Si at 2.23 to 2.38 Å, where C had 4 Si at 1.89 Å (of which 1 Si is now 3.45 Å away), and lies 1.7 Å off the site. At a charge of +2, with one unpaired electron and 55% of the atoms' spin on two Si, it has 3 C at 1.95 Å and 6 Si at 2.26 to 2.37 Å, where C had 4 Si at 1.89 Å (of which 1 Si is now 3.61 Å away), and lies 1.7 Å off the site. At a charge of +3, it has 3 C at 1.93 Å and 6 Si at 2.30 to 2.35 Å, where C had 4 Si at 1.89 Å (of which 1 Si is now 3.73 Å away), and lies 1.7 Å off the site.", "At a charge of −1 it or the atoms near it can rearrange, but the best such structure that was found misses being stable by 0.19 eV where it comes nearest: it has 3 C at 2.02 Å and 6 Si at 2.19 to 2.45 Å, where C had 4 Si at 1.89 Å (of which 1 Si is now 2.80 Å away), and lies 1.5 Å off the site.", "At a charge of +2 the defect can capture a hole from the valence-band top, which frees 1.38 eV. The atoms then move, by 1.0 amu^½ Å in mass-weighted distance, and give 0.42 eV to phonons, so the emission peaks at 0.95 eV. Of that relaxation, 0.14 eV is the correction for the cell's size, mostly for the ions' polarisation beyond it. The motion and its forces are only those within the cell. By the forces that set off that motion, the phonons' mean energy is 73 meV, and so the Huang–Rhys factor is 5.7. That makes the band 0.41 eV wide at half its height in the cold, and 0.44 eV at 300 K. The two states' parabolas cross 0.54 eV up, which is the classical barrier to capture without light. Any error in HSE06's gap passes into these energies. Stiff modes rule the phonons' mean energy, so the Huang–Rhys factor is a lower bound. In our tests of an earlier version of this method in GaN, emission peaks were 0.15 to 0.9 eV too low, or 4 to 26% of its gap.", "The spin isn't settled, since in the first supercell, with no unpaired electrons the charge of +1 lies only about 0.02 eV higher than with two.", "These further numbers aren't settled. By r²SCAN's own states, at +3, +2, +1, 0 and −1, (+1/0) lies 0.01 eV inside the conduction band.", "These numbers aren't settled, and are only for information. With the Fermi level at the valence-band top, the formation energy came out at 6.32 eV or less at a charge of 0. A bound isn't a run's energy, but that of the next charge with a weakly bound carrier added. In mid-gap the formation energy came out at 4.47 eV.", "The size correction reaches 1.7 eV in the first supercell, so the energy at a charge of +3 is less sure.", "The chemical potentials rest on energies at 0 K in r²SCAN, by our DFT code, of the elements, the host and any competing phases, each relaxed within its symmetry and searched for lower magnetic states in small cells. Those phases were picked from lists of known and predicted crystals by earlier calculations and learned potentials' estimates, so one may have been missed. Unmeasured cells that seem to be only the host with a little of the guest weren't counted.", "The formation energy depends only on the difference between the two chemical potentials, and other pairs may give the same."], "on HSE06": ["Our DFT code then relaxed the perfect cell and six of the defect's structures in HSE06, on the same lattice. The perfect cell's atoms hardly moved. The valence-band top is the perfect cell's highest level, moved by HSE06's step from its k-point to the true top, and the gap of 2.2 eV is HSE06's by our DFT code.", "At each structure's end our DFT code searched for a lower electronic state, with the net spin free. The atoms were held in that search, so it can miss a state that is lower only once they have moved. For the states that count it found none more than 0.03 eV lower.", "With r²SCAN, VASP also relaxed the states that are stable or nearly so in a larger supercell, of 144 atoms whose images lie 12.7 Å apart, and corrected them likewise. That changed their energies by −0.14 eV at +3, +0.01 eV at +2, +0.01 eV at +1, +0.10 eV at 0 and +0.03 eV at −1. HSE06 wasn't run in that cell, and its energies at those charges are given the same changes. A still larger cell might move a level by up to as much again, either way. Any other charge takes the change of the nearest one that was repeated.", "As the Fermi level rises through the gap, the defect's charge goes from +3 to +2, then +1, then 0. (+3/+2) lies 1.35 eV above the valence-band top and 0.88 eV below the conduction-band bottom. (+2/+1) lies 1.52 eV above the valence-band top and 0.71 eV below the conduction-band bottom. (+1/0) lies 2.18 eV above the valence-band top and 0.05 eV below the conduction-band bottom. No negative state was found to be stable in the gap (though the crossing (0/−1) lies only 0.03 eV inside the conduction band).", "Counting from the valence-band top, the study from r²SCAN's energies, in the same gap, has (+3/+2) at 1.38 eV; (+2/+1) at 1.63 eV; (+1/0) not settled.", "At a charge of 0, with one unpaired electron and 43% of the atoms' spin on two Si, it has 3 C at 1.93 to 1.98 Å and 3 Si at 2.21 to 2.30 Å, where C had 4 Si at 1.89 Å (of which 1 Si is now 3.29 Å away), and lies 1.6 Å off the site. At a charge of +1, it has 3 C at 1.90 to 1.94 Å and 3 Si at 2.22 to 2.31 Å, where C had 4 Si at 1.89 Å (of which 2 Si are now 2.35 to 3.56 Å away), and lies 1.7 Å off the site. At a charge of +2, with one unpaired electron and 43% of the atoms' spin on two Si, it has 3 C at 1.94 Å and 6 Si at 2.26 to 2.37 Å, where C had 4 Si at 1.89 Å (of which 1 Si is now 3.62 Å away), and lies 1.7 Å off the site. At a charge of +3, it has 3 C at 1.93 Å and 6 Si at 2.31 to 2.35 Å, where C had 4 Si at 1.89 Å (of which 1 Si is now 3.76 Å away), and lies 1.7 Å off the site.", "The defect's own relaxation in HSE06 gained 0.01 eV at +3, 0.01 eV at +2, 0.01 eV at +1, 0.00 eV at 0 and 0.00 eV at −1.", "At a charge of +2 the defect can capture a hole from the valence-band top, which frees 1.35 eV. The atoms then move, by 1.1 amu^½ Å in mass-weighted distance, and give 0.38 eV to phonons, so the emission peaks at 0.97 eV. Of that relaxation, 0.13 eV is the correction for the cell's size, mostly for the ions' polarisation beyond it. The motion and its forces are only those within the cell. By the forces that set off that motion, the phonons' mean energy is 72 meV, and so the Huang–Rhys factor is 5.3. That makes the band 0.39 eV wide at half its height in the cold, and 0.42 eV at 300 K. The two states' parabolas cross 0.61 eV up, which is the classical barrier to capture without light. Any error in HSE06's gap passes into these energies. Stiff modes rule the phonons' mean energy, so the Huang–Rhys factor is a lower bound. This hybrid's light, as it's calculated here, wasn't checked against measurement.", "The charge +2 is stable by only 0.08 eV, which is within this method's error, so it may not be stable at all."], "on DD-RSH-CAM": ["Our DFT code then relaxed the perfect cell and six of the defect's structures in DD-RSH-CAM, on the same lattice. The perfect cell's atoms hardly moved. The valence-band top is the perfect cell's highest level, moved by DD-RSH-CAM's step from its k-point to the true top, and the gap of 2.4 eV is DD-RSH-CAM's by our DFT code. DD-RSH-CAM's share of exact exchange falls from 100% at short range to 15% at long range, which is the inverse of the crystal's electronic permittivity, and is half way between at 0.3 Å.", "At each structure's end our DFT code searched for a lower electronic state, with the net spin free. The atoms were held in that search, so it can miss a state that is lower only once they have moved. For the states that count it found none more than 0.03 eV lower.", "With r²SCAN, VASP also relaxed the states that are stable or nearly so in a larger supercell, of 144 atoms whose images lie 12.7 Å apart, and corrected them likewise. That changed their energies by −0.14 eV at +3, +0.01 eV at +2, +0.01 eV at +1, +0.10 eV at 0 and +0.03 eV at −1. DD-RSH-CAM wasn't run in that cell, and its energies at those charges are given the same changes. A still larger cell might move a level by up to as much again, either way. Any other charge takes the change of the nearest one that was repeated.", "As the Fermi level rises through the gap, the defect's charge goes from +3 to +2, then +1, then 0, then −1. (+3/+2) lies 1.49 eV above the valence-band top and 0.95 eV below the conduction-band bottom. (+2/+1) lies 1.66 eV above the valence-band top and 0.78 eV below the conduction-band bottom. (+1/0) lies 2.33 eV above the valence-band top and 0.12 eV below the conduction-band bottom. (0/−1) lies 2.42 eV above the valence-band top and 0.02 eV below the conduction-band bottom.", "Counting from the valence-band top, the study from r²SCAN's energies, in HSE06's gap of 2.2 eV, has (+3/+2) at 1.38 eV; (+2/+1) at 1.63 eV; (+1/0) not settled. That puts (+3/+2) 0.85 eV and (+2/+1) 0.59 eV below HSE06's conduction-band bottom.", "At a charge of −1, it has 3 C at 2.01 Å and 5 Si at 2.19 to 2.44 Å, where C had 4 Si at 1.89 Å (of which 1 Si is now 2.79 Å away), and lies 1.5 Å off the site. At a charge of 0, with one unpaired electron and 42% of the atoms' spin on two Si, it has 3 C at 1.93 to 1.98 Å and 4 Si at 2.21 to 2.35 Å, where C had 4 Si at 1.89 Å (of which 1 Si is now 3.31 Å away), and lies 1.7 Å off the site. At a charge of +1, it has 3 C at 1.90 to 1.94 Å and 3 Si at 2.22 to 2.31 Å, where C had 4 Si at 1.89 Å (of which 2 Si are now 2.35 to 3.56 Å away), and lies 1.8 Å off the site. At a charge of +2, with one unpaired electron and 41% of the atoms' spin on two Si, it has 3 C at 1.94 Å and 6 Si at 2.27 to 2.36 Å, where C had 4 Si at 1.89 Å (of which 1 Si is now 3.63 Å away), and lies 1.7 Å off the site. At a charge of +3, it has 3 C at 1.93 Å and 6 Si at 2.31 to 2.34 Å, where C had 4 Si at 1.89 Å (of which 1 Si is now 3.77 Å away), and lies 1.7 Å off the site.", "The defect's own relaxation in DD-RSH-CAM gained 0.01 eV at +3, 0.01 eV at +2, 0.01 eV at +1, 0.00 eV at 0 and 0.00 eV at −1.", "At a charge of +2 the defect can capture a hole from the valence-band top, which frees 1.49 eV. The atoms then move, by 1.0 amu^½ Å in mass-weighted distance, and give 0.36 eV to phonons, so the emission peaks at 1.13 eV. Of that relaxation, 0.12 eV is the correction for the cell's size, mostly for the ions' polarisation beyond it. The motion and its forces are only those within the cell. By the forces that set off that motion, the phonons' mean energy is 73 meV, and so the Huang–Rhys factor is 5.0. That makes the band 0.38 eV wide at half its height in the cold, and 0.41 eV at 300 K. The two states' parabolas cross 0.88 eV up, which is the classical barrier to capture without light. Any error in DD-RSH-CAM's gap passes into these energies. Stiff modes rule the phonons' mean energy, so the Huang–Rhys factor is a lower bound. This hybrid's light, as it's calculated here, wasn't checked against measurement.", "The charges +2 and 0 are stable by 0.08 eV at most, which is within this method's error, so they may not all be stable. The level (0/−1) lies so near the conduction-band bottom that the charge −1 may not be stable."]}, "run_times": ["HSE06 single point, with a search for lower states, in our DFT code (72 atoms): 85 s on 8 vCPUs (AMD EPYC).", "HSE06 relaxation, with a search for lower states, in our DFT code, 7 runs (72 atoms): 34 to 594 s each on 8 vCPUs (AMD EPYC, Intel Xeon).", "HSE06 band edges of the host in our DFT code (2 atoms): 5 s on 16 vCPUs (AMD EPYC).", "DD-RSH-CAM single point, with a search for lower states, in our DFT code (72 atoms): 107 s on 8 vCPUs (AMD EPYC).", "DD-RSH-CAM relaxation, with a search for lower states, in our DFT code, 7 runs (72 atoms): 48 to 1,150 s each on 8 vCPUs (AMD EPYC, Intel Xeon).", "DD-RSH-CAM band edges of the host in our DFT code (2 atoms): 7 s on 16 vCPUs (AMD EPYC).", "HSE06 single point, with a search for lower states, in our DFT code (72 atoms): 11 s on one H200.", "DD-RSH-CAM single point, with a search for lower states, in our DFT code (72 atoms): 12 s on one H200.", "HSE06 single point of a reference in our DFT code, 2 runs (1 to 4 atoms): 16 s each on 8 vCPUs (AMD EPYC, Intel Xeon).", "r²SCAN single point, with a search for lower states, in our DFT code, 4 runs (72 atoms): 36 to 176 s each on 8 vCPUs (AMD EPYC, Intel Xeon).", "r²SCAN single point of a reference in our DFT code, 2 runs (1 to 4 atoms): 3 to 4 s each on 8 vCPUs (AMD EPYC).", "G₀W₀ of the host in our DFT code (2 atoms): 5 s on 16 vCPUs (AMD EPYC).", "G₀W₀ of a doped supercell in our DFT code (72 atoms): 18 s on 16 vCPUs (AMD EPYC)."]}